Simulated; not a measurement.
{"material": "amorphous SiO₂/largely crystalline HfO₂ with an oxide layer of 75% Ba and 25% Nb", "family": "dipole layers between amorphous silica and largely crystalline hafnia", "design": {"dopant": "Nb", "codopant": "Ba", "share": 75}, "added_cations_1e14_per_cm2": {"Ba": 5.44, "Nb": 1.81}, "method": "Learned potentials made this structure. NEP89 quenched the two films, and PET-MAD relaxed them, and then, with every mass set to 25 u, melted the middle of the stack at 5000 K, held it at 3200 K for 4.5 ps, cooled it to 1400 K in 9 ps and then to 100 K, and relaxed it. r²SCAN at 500 eV (PAW, Γ point, dipole correction) then relaxed it for up to 12 steps, towards 0.12 eV/Å. Atoms tagged 0 stayed where the potentials put them, and those tagged 2 moved as one body. The undoped stacks' and crystalline oxides' values were calculated beforehand in the DFT code, with the same PAW files. A threshold shift is the vacuum step of a blank, which is the same stack with a layer of HfO₂, less this stack's.", "check_against_measurements": "This method missed its check: for six elements, differences between mean shifts were 0.32 V off, where 0.25 was allowed and predicting no change gives 0.44. That supports a large change's direction, and not its size. The other quantities are unchecked. No measured shift was compared for Ba. No measured shift was compared for Nb.", "limits": "There is no silicon channel, gate metal or fixed charge, and the layer was put at the interface by hand. The potentials have no explicit long-range electrostatics. PET-MAD's energies favour large dipoles more than r²SCAN's do, so it probably exaggerates differences between layers. The slab's free faces can set its gap. The melt's height is fixed by an assumed volume for each oxide, which the added thickness mostly repeats.", "note": "This is one small glass. Its step scatters from glass to glass by 0.6 to 1.2 V, depending on the layer, so only the mean of many is a prediction. A state's shares are as the DFT code divides it among the atoms, and another division would give other shares.", "zero_of_the_shifts": "The blank only adds HfO₂ to HfO₂, which should shift nothing, yet its vacuum step lies 0.26 ± 0.05 V from that of the stack with no layer, for an unknown cause. So the zero of these shifts is unsure by about that much, and those from the blank were mostly more negative than the measured ones.", "threshold_shift_of_all_cells_V": {"mean": -1.18, "standard_error": 0.075, "cells": 127, "mean_from_the_stack_with_no_layer": -0.92}, "r2SCAN": {"vacuum_step_hafnia_less_silica_eV": 0.083, "slab_gap_eV": 2.831, "highest_filled_state_shares": {"O": 0.95, "Si": 0.0, "Hf": 0.05, "Ba": 0.0, "Nb": 0.0}, "lowest_empty_state_shares": {"O": 0.31, "Si": 0.03, "Hf": 0.0, "Ba": 0.0, "Nb": 0.67}, "threshold_shift_V": -2.086, "largest_force_left_eV_per_angstrom": 0.056, "dopants": {"Ba": {"effective_coordination_number": 5.32, "oxygen_bond_angstrom": 2.692, "share_of_its_oxygens_on_Si": 0.65, "share_of_its_oxygens_on_Hf": 0.38}, "Nb": {"effective_coordination_number": 4.15, "oxygen_bond_angstrom": 1.891, "share_of_its_oxygens_on_Si": 0.67, "share_of_its_oxygens_on_Hf": 0.0}}, "Si_O_Si_bridges": 40, "oxygens_on_one_Si": 16, "O_O_bonds": 0}, "structure_from_the_learned_potentials": {"cell_angstrom": [10.5, 10.5, 31.0], "elements": "O O Si O Si Si Si O O O O Si O O O O O O O Si O Si O Si O Si Si O O Si O Si O O O O O Si O O Si O Si Si O O Si O O O O Si Si O O O Si O Si O O O O O O O O Si O Si Si O Hf O O Hf O Hf O O Hf O Hf O O O O O Hf Hf O O Hf O O O O Hf O O Hf O O O O O O O Hf Hf O O O O Hf O Hf O Hf Hf O O Hf Hf Hf O O Hf O O Hf O Hf O O O O Hf O Hf O O O O O Ba O Ba Ba O O Nb O O Ba Ba O Ba O O Nb O O", "tags": "0111000110110110100101010110110110111100010001011111101100011000100111012211111112222121122112112121121111221221212222211222112122222111221121211111111111111111111", "positions_angstrom": [[1.367, 3.552, 9.508], [3.553, 5.442, 11.752], [6.755, 5.066, 10.026], [7.958, 0.305, 13.959], [2.68, 0.043, 7.713], [1.785, 3.06, 8.011], [7.221, 2.867, 6.396], [7.205, 2.413, 15.293], [8.712, 8.047, 11.054], [1.906, 1.447, 7.944], [9.84, 1.636, 15.202], [6.025, 7.122, 14.526], [5.672, 4.278, 9.1], [0.512, 9.22, 12.331], [6.816, 9.509, 12.006], [3.459, 10.0, 9.059], [8.455, 2.871, 13.154], [0.466, 3.497, 7.086], [2.461, 7.602, 9.038], [4.261, 5.501, 16.178], [6.526, 1.433, 5.995], [3.215, 3.842, 18.247], [8.234, 2.994, 7.749], [7.982, 9.512, 10.9], [9.153, 5.465, 7.019], [4.629, 6.66, 11.712], [0.836, 2.832, 10.879], [6.089, 9.77, 7.229], [9.133, 0.134, 11.082], [6.587, 10.046, 13.53], [8.081, 5.749, 9.337], [0.216, 10.226, 11.093], [1.07, 6.376, 11.624], [5.876, 3.805, 6.609], [2.911, 0.338, 15.787], [2.705, 5.888, 16.259], [5.912, 6.19, 10.865], [2.014, 5.245, 12.299], [10.291, 7.312, 8.332], [7.688, 7.738, 7.807], [4.943, 3.433, 7.92], [5.256, 0.397, 13.571], [8.811, 6.591, 8.14], [9.366, 3.856, 6.866], [3.839, 0.305, 6.565], [3.925, 8.059, 11.172], [5.399, 0.698, 6.961], [1.644, 3.671, 12.03], [9.17, 5.397, 12.263], [1.491, 7.902, 15.107], [6.454, 8.703, 14.534], [1.531, 6.326, 15.231], [8.717, 3.88, 11.922], [5.242, 8.067, 9.019], [7.264, 3.989, 11.15], [5.123, 6.91, 15.901], [3.756, 8.474, 9.59], [8.5, 3.417, 5.477], [6.584, 8.789, 8.396], [4.726, 4.383, 15.187], [1.954, 5.51, 13.873], [1.533, 9.385, 7.416], [3.312, 3.668, 7.71], [7.314, 9.8, 9.445], [4.519, 0.298, 17.994], [0.505, 9.265, 9.809], [5.182, 1.82, 8.152], [3.094, 0.79, 17.303], [9.769, 3.17, 10.931], [8.441, 1.818, 14.474], [1.046, 8.33, 8.595], [1.028, 1.192, 11.058], [8.397, 9.681, 23.989], [4.899, 0.616, 25.516], [6.64, 6.632, 19.733], [1.372, 0.152, 20.14], [1.351, 9.408, 21.838], [6.636, 2.727, 21.393], [8.378, 9.41, 21.785], [4.915, 9.406, 21.854], [10.11, 2.726, 21.366], [10.144, 5.548, 23.707], [1.392, 4.429, 23.993], [3.147, 0.293, 23.704], [3.145, 5.54, 23.698], [1.66, 0.424, 18.038], [10.147, 0.298, 23.696], [8.326, 4.87, 17.158], [1.186, 5.472, 20.137], [6.647, 7.016, 25.089], [1.395, 0.615, 25.517], [1.299, 6.92, 21.594], [4.821, 0.159, 20.202], [1.392, 3.057, 25.467], [4.438, 4.902, 17.741], [9.977, 4.112, 19.867], [4.892, 3.058, 25.471], [8.344, 5.439, 20.22], [3.144, 3.014, 23.511], [8.384, 1.652, 21.497], [6.655, 8.069, 21.377], [8.394, 5.868, 25.523], [3.136, 9.248, 19.926], [1.475, 4.168, 21.685], [10.041, 6.616, 19.77], [1.338, 1.63, 21.661], [10.145, 8.271, 23.51], [6.646, 8.27, 23.506], [4.993, 5.44, 20.238], [10.146, 7.018, 25.095], [4.896, 5.867, 25.512], [1.738, 4.42, 18.401], [10.147, 3.022, 23.509], [4.924, 4.203, 21.872], [3.147, 7.013, 25.086], [3.146, 8.266, 23.502], [10.147, 1.765, 25.091], [6.648, 0.297, 23.699], [6.647, 1.763, 25.094], [3.154, 2.668, 21.46], [8.364, 4.191, 21.863], [8.397, 0.615, 25.517], [1.396, 9.68, 23.988], [3.146, 1.763, 25.095], [10.085, 8.086, 21.35], [4.934, 6.903, 21.628], [8.395, 8.31, 25.462], [3.105, 7.927, 21.388], [4.895, 8.308, 25.46], [8.398, 3.057, 25.464], [4.895, 4.425, 23.992], [6.647, 5.544, 23.701], [8.396, 4.432, 23.994], [4.898, 1.616, 21.731], [6.693, 4.107, 19.858], [8.357, 6.874, 21.637], [1.398, 8.308, 25.461], [4.897, 9.679, 23.988], [3.121, 6.288, 19.962], [8.412, 0.207, 19.9], [1.398, 5.867, 25.518], [10.193, 1.426, 19.746], [6.641, 3.018, 23.514], [3.821, 3.67, 19.738], [10.138, 9.392, 19.81], [10.348, 2.859, 17.442], [0.14, 5.606, 15.752], [2.929, 9.565, 13.73], [10.376, 9.735, 16.312], [3.251, 2.504, 17.345], [8.286, 0.286, 17.934], [8.771, 6.098, 15.9], [7.256, 6.099, 14.609], [8.645, 7.662, 16.741], [6.414, 8.994, 17.372], [5.465, 2.979, 13.398], [6.514, 1.383, 19.822], [6.295, 2.647, 17.539], [9.514, 7.429, 13.973], [5.043, 6.972, 13.244], [9.937, 7.224, 12.281], [6.587, 9.376, 19.839], [3.109, 1.269, 20.017]]}, "structure_after_r2SCAN": {"cell_angstrom": [10.5, 10.5, 31.0], "elements": "O O Si O Si Si Si O O O O Si O O O O O O O Si O Si O Si O Si Si O O Si O Si O O O O O Si O O Si O Si Si O O Si O O O O Si Si O O O Si O Si O O O O O O O O Si O Si Si O Hf O O Hf O Hf O O Hf O Hf O O O O O Hf Hf O O Hf O O O O Hf O O Hf O O O O O O O Hf Hf O O O O Hf O Hf O Hf Hf O O Hf Hf Hf O O Hf O O Hf O Hf O O O O Hf O Hf O O O O O Ba O Ba Ba O O Nb O O Ba Ba O Ba O O Nb O O", "tags": "0111000110110110100101010110110110111100010001011111101100011000100111012211111112222121122112112121121111221221212222211222112122222111221121211111111111111111111", "positions_angstrom": [[1.367, 3.552, 9.508], [3.568, 5.583, 11.974], [6.741, 5.095, 10.055], [7.963, 0.678, 13.874], [2.68, 0.043, 7.713], [1.785, 3.06, 8.011], [7.221, 2.867, 6.396], [7.08, 2.556, 15.408], [8.687, 8.166, 11.133], [1.906, 1.447, 7.944], [9.762, 1.955, 15.418], [6.039, 7.599, 14.555], [5.672, 4.278, 9.1], [0.513, 9.316, 12.304], [6.826, 9.787, 11.996], [3.459, 10.0, 9.059], [8.463, 3.246, 13.366], [0.466, 3.497, 7.086], [2.461, 7.602, 9.038], [4.4, 6.01, 16.261], [6.526, 1.433, 5.995], [3.184, 4.687, 18.402], [8.234, 2.994, 7.749], [7.99, 9.631, 10.91], [9.153, 5.465, 7.019], [4.652, 6.785, 11.793], [0.85, 2.921, 10.929], [6.089, 9.77, 7.229], [9.171, 0.238, 10.989], [6.567, 10.458, 13.463], [8.081, 5.749, 9.337], [0.237, 10.302, 11.054], [1.094, 6.491, 11.486], [5.876, 3.805, 6.609], [3.025, 1.154, 15.923], [2.818, 6.111, 16.067], [5.865, 6.203, 10.889], [1.968, 5.409, 12.321], [10.291, 7.312, 8.332], [7.688, 7.738, 7.807], [4.943, 3.433, 7.92], [5.239, 0.824, 13.425], [8.811, 6.591, 8.14], [9.366, 3.856, 6.866], [3.839, 0.305, 6.565], [3.927, 8.125, 11.168], [5.399, 0.698, 6.961], [1.671, 3.809, 12.038], [9.195, 5.589, 12.228], [1.702, 8.273, 15.052], [6.36, 9.192, 14.524], [1.573, 6.706, 15.216], [8.74, 4.061, 12.008], [5.242, 8.067, 9.019], [7.293, 4.07, 11.198], [5.125, 7.458, 15.919], [3.756, 8.474, 9.59], [8.5, 3.417, 5.477], [6.584, 8.789, 8.396], [5.117, 4.833, 15.513], [1.656, 5.758, 13.854], [1.533, 9.385, 7.416], [3.312, 3.668, 7.71], [7.314, 9.8, 9.445], [4.528, 1.144, 18.158], [0.505, 9.265, 9.809], [5.182, 1.82, 8.152], [3.119, 1.627, 17.447], [9.788, 3.251, 11.073], [8.397, 2.101, 14.621], [1.046, 8.33, 8.595], [1.062, 1.271, 11.071], [8.36, 10.584, 24.132], [4.862, 1.52, 25.659], [6.615, 7.506, 19.881], [1.36, 1.042, 20.31], [1.311, 10.296, 21.982], [6.61, 3.616, 21.539], [8.351, 10.306, 21.885], [4.88, 10.287, 21.992], [10.079, 3.615, 21.505], [10.107, 6.452, 23.85], [1.355, 5.333, 24.136], [3.11, 1.196, 23.847], [3.108, 6.444, 23.841], [1.685, 1.252, 18.174], [10.11, 1.202, 23.839], [8.338, 5.354, 17.031], [1.157, 6.348, 20.272], [6.61, 7.92, 25.232], [1.358, 1.518, 25.66], [1.266, 7.798, 21.729], [4.805, 1.038, 20.343], [1.355, 3.96, 25.61], [4.438, 5.706, 17.9], [9.94, 4.992, 19.99], [4.854, 3.962, 25.614], [8.318, 6.324, 20.398], [3.107, 3.918, 23.654], [8.361, 2.542, 21.658], [6.609, 8.944, 21.519], [8.357, 6.772, 25.666], [3.096, 10.123, 20.078], [1.436, 5.055, 21.818], [10.01, 7.505, 19.9], [1.303, 2.518, 21.81], [10.108, 9.175, 23.653], [6.608, 9.173, 23.649], [4.961, 6.316, 20.382], [10.109, 7.922, 25.238], [4.859, 6.771, 25.655], [1.719, 5.302, 18.531], [10.11, 3.926, 23.652], [4.894, 5.09, 22.012], [3.11, 7.917, 25.229], [3.109, 9.17, 23.645], [10.11, 2.668, 25.234], [6.61, 1.201, 23.842], [6.61, 2.666, 25.237], [3.129, 3.546, 21.619], [8.339, 5.078, 22.011], [8.36, 1.519, 25.66], [1.359, 10.584, 24.131], [3.109, 2.667, 25.238], [10.069, 8.964, 21.49], [4.903, 7.779, 21.77], [8.358, 9.214, 25.606], [3.078, 8.804, 21.536], [4.858, 9.212, 25.603], [8.361, 3.96, 25.608], [4.858, 5.329, 24.135], [6.61, 6.448, 23.844], [8.359, 5.336, 24.138], [4.881, 2.502, 21.86], [6.674, 4.985, 19.998], [8.332, 7.771, 21.792], [1.361, 9.212, 25.604], [4.86, 10.583, 24.131], [3.092, 7.182, 20.095], [8.359, 1.064, 20.09], [1.361, 6.771, 25.661], [10.153, 2.291, 19.882], [6.604, 3.922, 23.657], [3.76, 4.556, 19.907], [10.155, 10.244, 19.912], [10.422, 3.625, 17.504], [0.221, 6.17, 15.978], [2.807, 10.226, 13.943], [10.333, 10.292, 16.982], [3.208, 3.336, 17.515], [8.268, 0.958, 18.106], [8.831, 6.689, 15.903], [7.317, 6.652, 14.637], [8.581, 8.23, 16.779], [6.38, 9.786, 17.453], [5.505, 3.386, 13.582], [6.523, 2.252, 19.967], [6.367, 3.449, 17.618], [9.663, 7.562, 13.994], [5.135, 7.22, 13.26], [10.023, 7.39, 12.279], [6.523, 10.227, 19.961], [3.084, 2.151, 20.17]]}, "run_times": ["melt and quench of 2 cells with the learned potential PET-MAD, 64 runs (163 atoms): 2,901 to 10,385 s each on 4 vCPUs (AMD EPYC, Intel Xeon).", "r²SCAN relaxation, 127 runs (163 atoms): 127 to 1,508 s each on 16 vCPUs (AMD EPYC, Intel Xeon).", "HSE06 single point, 4 runs (163 atoms): 476 to 915 s each on 16 vCPUs (AMD EPYC, Intel Xeon)."]}